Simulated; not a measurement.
{"defect": "a vacancy of In", "place": "0.2 Å into the InAs from interface 2, the lower cation-terminated (001) face of InAs under Al₂O₃", "stack": "Al₂O₃ on In-terminated InAs(001)", "series": ["the In vacancy in a stack of Al₂O₃ on In-terminated InAs(001), by its depth at interface 2, the lower cation-terminated (001) face of InAs under Al₂O₃"], "model": "The clean cell has 256 atoms and is 12.2 × 12.2 Å in the plane. It repeats 16 Å of InAs and 13 Å of amorphous Al₂O₃, with no vacuum. The cell is a periodic stack of 16 Å of InAs(001), at its own r²SCAN lattice in the plane, and 13 Å of amorphous Al₂O₃, of about 3.2 g/cm³. The channel's two faces have 34 In–O and 2 In–H bonds. The film has just enough oxygen to close every shell. The learned potentials NEP89 and PET-MAD melted the film and cooled it over about 140 ps, with restraints that kept the faces' chosen bonds, the layers and a small dipole, and kept it from crystallising. It was chosen from several such quenches for a clean gap and a weak field in the channel, in r²SCAN. r²SCAN made and undid 24 defects in it, to let it settle, and relaxed its atoms and its period. A real interface has many local structures, and this is only one model.", "method": "Plane-wave PAW DFT in our DFT code, with waves that fade out about a cutoff of 510 eV and end at 561, the one k-point (¼, ¼, ¼) and 0.01 eV of Gaussian smearing. The meta-GGA r²SCAN and the screened hybrid HSE06 each relaxed all the atoms, at a fixed lattice. The learned potential PET-MAD, which knows no charge, relaxed 72 starts near this site and proposed 32 forms. Rough neutral single points, and then the relaxed states' orbitals, suggested which charges could be stable with the Fermi level between about -1.6 and 2.5 eV on HSE06's scale below. No charge past ±4 was tried, nor past ±2 in a cell that differs from the clean one only by an O atom or an added H. r²SCAN relaxed the likeliest forms, and some that were built by rule, with the charge +1, 0, −1, −2 or −3. In each charge that it held, it also relaxed any new form among the lowest two that another learned potential found from those forms and 32 or more distortions. That search had two rounds, whose starts and forms are counted together, repeats included. The second had more and other distortions, and handed up to twice as many forms to r²SCAN. HSE06 relaxed the lowest of them and further starts, with the charge +1, 0, −1, −2 or −3. Each charge's lowest state was then solved again, in every functional, with a free spin and a search for lower electronic states. A charge counts only if it stays at the defect. Its periodic images are removed by this study's own solution of Komsa and Pasquarello's model, with a Gaussian charge and a fitted dipole between layers of calculated permittivity, lined up at the far atoms. As a check, HSE06 relaxed each state again in a cell of twice the area, without that search. A layer's band edges are calculated apart, in the same functional on a k-mesh, and lined up by the potential at its inner atoms. They are the bulk material's, and lack a thin layer's confinement, though a monolayer's are those of the lone sheet. A crystal's have r²SCAN's shift from spin–orbit coupling, which nothing else has, and a glass's lie in the tails of its bands. No energy has vibrations or temperature.", "known_errors": "Against 10 measured levels of dangling bonds at Si and SiC under SiO₂, HSE06 was 0.58 eV off on average (28% of the gap). That failed our check, as it did no better between like cases than predicting no change. On Si its +1/0 levels were on average 0.31 eV too low (28%), and its 0/−1 levels 0.13 eV too high (12%). On SiC those of a C adatom over a second-layer C, which may not be the measured centre, were 2.01 eV too high (62%). Against 46 measured levels of main-group defects in bulk crystals, placed in the middle of such stacks' channels, HSE06 gave a value for 43, and was 0.13 eV off on average (7% of the gap). That missed our marks, but beat predicting no change between like cases. Against 24 measured levels of transition metals placed likewise, HSE06 was 0.18 eV off on average (13% of the gap). That passed our check. Against 9 measured levels in insulators, which are less surely assigned, HSE06 gave a value for 7, and was 0.54 eV off on average (8% of the insulator's calculated gap), mostly too low. That missed our marks, but beat predicting no change between like cases. Against 36 measured valence offsets at insulators, HSE06 was 0.73 eV off on average (36% of their size), mostly too low. That missed our marks, but beat predicting no change between like cases. HSE06's isotropic hyperfine couplings were a median of 22% from 9 measured ones. That missed our marks, but beat predicting no change between like cases. This stack's HSE06 barrier for holes from InAs into amorphous Al₂O₃, as a mean over its interfaces, is 0.59 eV (22%) under the median of 2 laboratories' measurements. This stack's HSE06 barrier for electrons from the valence edge of InAs into amorphous Al₂O₃, as a mean over its interfaces, is 0.10 eV (3%) under the median of 2 laboratories' measurements. A 4×4 k-mesh moved r²SCAN's formation energies of seven defects by up to 0.03 eV (about 1%) in a stack on Si that is 12 Å wide, and a Si vacancy's by 0.18 eV (about 5%) in one of 11 Å. The search for forms had one round unless the method says two, and it can miss a lower one, above all in a glass. After one round, a harder search put some charge over 0.1 eV lower in r²SCAN in 18 of 70 random defects, by 0.55 eV on average (19% of those formation energies) and up to 1.3. After two, a third round did so in 8 of 50 others, by 0.47 eV on average (23% of those formation energies) and up to 1.0. A state with fewer than two unpaired electrons had our DFT code's light search for lower electronic states, and its standard one lowered none of 180 such states. In 139 defects, VASP's r²SCAN levels on the same structures differed by 0.02 eV on average (0.8% of the first layer's HSE06 gap).", "notes": ["In HSE06's charge +1 and 0 a neighbouring As has moved into the vacant site and left its own, which makes another defect. So a level between such a charge and another joins two different defects.", "In HSE06 these atoms have left their sites in the clean stack, by up to 1.7 Å: in charge −1, As9. The energies and levels of such a charge include that rearrangement.", "In a cell of twice the area, charge 0 relaxed to other bonds, which is part of its change there.", "At a level outside the gap of InAs, one of the two charges would in time give its carrier to those bands. It stays at the defect here, since this thin cell's gap is wider or its own atoms hold it.", "In the cell of twice the area, the stack rearranged far from the defect in charge +1 and −1, so that gives no check."], "conventions": "Edges, levels and orbitals count from each functional's own valence edge of InAs, where that layer comes nearest to the defect. A formation energy has the Fermi level there, and exchanges atoms with tetragonal In. A solid element has its r²SCAN structure, a dense k-mesh, and no spin unless it's Cr, Mn, Fe, Co or Ni. A hybrid's energy for a metal is a doubtful zero, as the program often warned there of an unstable state, and its search lowered Co and Ni by 0.1 to 0.3 eV an atom. Atoms keep their numbers in the clean stack. The near atoms' places count from the defect's centre, with z across the layers. Each is at its periodic image nearest that, so a bond may cross the cell's edge. An IAO charge is an atom's charge in our DFT code's intrinsic atomic orbitals. A distortion includes any shift of whole layers against each other, which so small a cell can exaggerate.", "the_site_in_the_clean_stack_in_HSE06": {"atoms": [{"atom": "In4", "bonds_angstrom": ["O 2.155", "O 2.168", "As 2.691", "As 2.734"], "bond_angles_degrees": [95.5, 100.5, 107.6, 107.9, 123.1, 123.3], "iao_charge": 0.85}], "distances_between_its_neighbours_angstrom": [3.32, 3.64, 3.93, 4.27, 4.32, 4.39]}, "band_edges_eV": {"HSE06": {"InAs": {"valence": 0.0, "conduction": 0.25}, "amorphous Al₂O₃": {"valence": -1.83, "conduction": 3.61}}, "HISS": {"InAs": {"valence": 0.0, "conduction": 0.55}, "amorphous Al₂O₃": {"valence": -2.34, "conduction": 4.17}}, "TASK": {"InAs": {"valence": 0.0, "conduction": 0.57}, "amorphous Al₂O₃": {"valence": -1.36, "conduction": 4.76}}, "r²SCAN": {"InAs": {"valence": 0.0, "conduction": -0.02}, "amorphous Al₂O₃": {"valence": -1.25, "conduction": 3.12}}}, "lowest held charges as the Fermi level rises through the gap of InAs": {"HSE06": ["+1"], "HISS": ["+1"], "TASK": ["+1", "−2", "−3"], "r²SCAN": ["+1"]}, "charge_transition_levels": [{"charges": "+1/0", "eV": {"HSE06": 1.19, "HISS": 1.4, "TASK": 0.73, "r²SCAN": 0.69}, "against InAs": {"over the conduction edge": ["HSE06", "HISS", "TASK", "r²SCAN"]}, "in_HSE06": {"both_charges_can_be_the_lowest": false, "note": "The two charges differ in their bonds, so the distortion and any relaxation energy include that rebonding, which may have a barrier.", "from the edges of InAs, eV": {"over_valence": 1.19, "under_conduction": -0.94}, "from the edges of amorphous Al₂O₃, eV": {"over_valence": 3.02, "under_conduction": 2.42}}}, {"charges": "+1/−3", "eV": {"HSE06": 0.71, "HISS": 0.87, "TASK": 0.4, "r²SCAN": 0.41}, "against InAs": {"over the conduction edge": ["HSE06", "HISS", "r²SCAN"], "in the gap": ["TASK"]}, "in_HSE06": {"both_charges_can_be_the_lowest": true, "note": "The two charges differ in their bonds, so the distortion and any relaxation energy include that rebonding, which may have a barrier.", "from the edges of InAs, eV": {"over_valence": 0.71, "under_conduction": -0.46}, "from the edges of amorphous Al₂O₃, eV": {"over_valence": 2.54, "under_conduction": 2.9}}}, {"charges": "0/−1", "eV": {"HSE06": 0.41, "HISS": 0.55, "TASK": 0.19, "r²SCAN": 0.26}, "against InAs": {"over the conduction edge": ["HSE06", "r²SCAN"], "in the gap": ["HISS", "TASK"]}, "in_HSE06": {"both_charges_can_be_the_lowest": false, "note": "The two charges differ in their bonds, so the distortion and any relaxation energy include that rebonding, which may have a barrier.", "from the edges of InAs, eV": {"over_valence": 0.41, "under_conduction": -0.16}, "from the edges of amorphous Al₂O₃, eV": {"over_valence": 2.24, "under_conduction": 3.2}}}, {"charges": "−1/−2", "eV": {"HSE06": 0.62, "HISS": 0.61, "TASK": 0.24, "r²SCAN": 0.32}, "against InAs": {"over the conduction edge": ["HSE06", "HISS", "r²SCAN"], "in the gap": ["TASK"]}, "in_HSE06": {"both_charges_can_be_the_lowest": false, "note": "The two charges differ in their bonds, so the distortion and any relaxation energy include that rebonding, which may have a barrier.", "from the edges of InAs, eV": {"over_valence": 0.62, "under_conduction": -0.37}, "from the edges of amorphous Al₂O₃, eV": {"over_valence": 2.45, "under_conduction": 2.99}}}, {"charges": "−2/−3", "eV": {"HSE06": 0.62, "HISS": 0.91, "TASK": 0.42, "r²SCAN": 0.37}, "against InAs": {"over the conduction edge": ["HSE06", "HISS", "r²SCAN"], "in the gap": ["TASK"]}, "in_HSE06": {"both_charges_can_be_the_lowest": false, "mass_weighted_distortion_angstrom_root_u": 7.7, "from the edges of InAs, eV": {"over_valence": 0.62, "under_conduction": -0.37}, "from the edges of amorphous Al₂O₃, eV": {"over_valence": 2.45, "under_conduction": 2.99}, "at the fixed atoms of charge −3": {"vertical_level_eV": 0.13, "relaxation_energy_eV": 0.49}, "eV in a cell of twice the area": 0.64}}], "U = E(q+1) + E(q−1) − 2E(q), in eV, by q": {"0": {"HSE06": -0.78, "HISS": -0.85, "TASK": -0.54, "r²SCAN": -0.43}, "−1": {"HSE06": 0.21, "HISS": 0.06, "TASK": 0.05, "r²SCAN": 0.06}, "−2": {"HSE06": 0.0, "HISS": 0.3, "TASK": 0.17, "r²SCAN": 0.05}}, "charge_states": [{"charge": "+1", "formation_energy_eV": {"HSE06": 2.1, "HISS": 2.36, "r²SCAN": 2.67}, "in_HSE06": {"net_spin_moment_mu_B": 0, "atoms": [{"atom": "O102", "bonds_angstrom": {"As9": 1.734, "Al255": 1.886}, "bond_angles_degrees": [98.3], "iao_charge": -0.83, "iao_charge_in_the_clean_stack": -0.85}, {"atom": "O108", "bonds_angstrom": {"As9": 1.825, "Al241": 1.837, "Al255": 1.95}, "bond_angles_degrees": [93.0, 128.8, 132.6], "iao_charge": -0.79, "iao_charge_in_the_clean_stack": -0.86}, {"atom": "As9", "bonds_angstrom": {"O102": 1.734, "O108": 1.825, "As12": 2.605}, "bond_angles_degrees": [87.5, 88.5, 115.6], "iao_charge": 1.04, "iao_charge_in_the_clean_stack": -0.28}, {"atom": "As12", "bonds_angstrom": {"As9": 2.605, "In7": 2.657, "In20": 2.695, "In23": 2.714}, "bond_angles_degrees": [98.5, 100.8, 101.2, 112.4, 112.6, 125.6], "iao_charge": -0.22, "iao_charge_in_the_clean_stack": -0.26}, {"atom": "In1", "bonds_angstrom": {"O105": 2.129, "O101": 2.177, "O110": 2.265, "O138": 2.303, "As14": 2.62}, "iao_charge": 1.06, "iao_charge_in_the_clean_stack": 0.91}, {"atom": "In5", "bonds_angstrom": {"O109": 2.08, "O124": 2.15, "As10": 2.634, "As13": 2.635}, "bond_angles_degrees": [88.1, 101.4, 108.6, 110.8, 121.2, 126.2], "iao_charge": 0.75, "iao_charge_in_the_clean_stack": 0.8}, {"atom": "In18", "bonds_angstrom": {"As26": 2.671, "As25": 2.691, "As10": 2.833, "In19": 3.077}, "bond_angles_degrees": [92.3, 94.7, 102.9, 104.3, 104.3, 151.0], "iao_charge": 0.14, "iao_charge_in_the_clean_stack": 0.25}, {"atom": "In19", "bonds_angstrom": {"As30": 2.659, "As27": 2.659, "As16": 2.712, "In18": 3.077}, "bond_angles_degrees": [94.9, 96.6, 99.8, 100.8, 110.7, 151.5], "iao_charge": 0.18, "iao_charge_in_the_clean_stack": 0.28}], "distances_across_the_defect_angstrom": {"O102–As9": 1.73, "O108–As9": 1.83, "O102–O108": 2.46, "As9–As12": 2.6, "O102–As12": 3.09, "O108–As12": 3.77}, "new_bonds_angstrom": {"In1–O110": 2.27, "In5–O124": 2.15, "In6–O109": 2.37, "As9–As12": 2.6, "As9–O102": 1.73, "As9–O108": 1.83, "In18–In19": 3.08, "O102–Al255": 1.89, "Al145–O199": 1.89, "Al156–O198": 1.9, "Al183–O222": 1.8, "O186–Al255": 1.89}, "broken_bonds_angstrom": {"In1–As9": 5.53, "In5–O102": 3.59, "As9–In18": 4.11, "As9–In19": 4.68, "O102–Al183": 2.49, "O124–Al220": 2.8, "Al156–O222": 3.04, "O198–Al232": 3.21, "O199–Al255": 3.22}, "largest_move_of_a_host_atom_angstrom": {"within 5 Å": 2.83, "beyond": 0.98}, "included_correction_for_periodic_images_eV": 0.04, "near_atoms_angstrom": {"As9": [0.12, 0.2, 0.03], "O108": [-0.67, 0.79, -1.51], "O102": [1.63, 0.2, -0.83], "As12": [1.08, 2.06, 1.58], "Al255": [1.05, 1.09, -2.39], "Al241": [-2.33, 1.53, -1.75], "O107": [-2.35, 2.53, -0.39], "O158": [-0.44, -2.72, -2.32], "O246": [1.36, -0.35, -3.32], "O124": [2.26, -2.66, -1.49], "Al183": [2.59, -1.3, -2.57], "In18": [-0.87, -1.95, 3.39], "O203": [0.53, 2.72, -2.96], "In5": [2.87, -2.87, 0.56], "O186": [2.77, 1.86, -2.56], "In23": [2.53, 0.56, 3.32], "As10": [0.82, -3.72, 1.98], "O105": [-3.17, -2.25, -2.05], "As13": [4.13, -0.92, 1.81], "In7": [3.07, 3.41, 0.46], "In19": [-3.07, 0.2, 3.45], "In20": [-0.36, 3.58, 3.28], "As26": [1.08, -0.94, 4.91], "In1": [-3.85, -3.61, -0.56], "O101": [-2.15, -4.88, -1.07], "As27": [-1.84, 2.07, 4.89], "As16": [-4.82, 1.86, 2.21], "O109": [4.47, -4.02, -0.11], "O138": [-5.55, -2.18, -1.17], "As14": [-4.77, -4.04, 1.85], "As25": [-1.85, -3.94, 4.93], "As30": [-4.93, -1.02, 4.91], "O110": [-5.58, -4.81, -1.39]}}, "higher_forms_without_the_electronic_search": {"HSE06": [{"eV_higher": 0.25, "net_spin_moment_mu_B": 0, "new_bonds_angstrom": {"In1–O110": 2.29, "In5–O124": 2.28, "In6–O109": 2.38, "As9–As12": 2.65, "As9–O102": 1.73, "As9–O108": 1.86, "In18–In19": 3.07, "Al156–O198": 1.99, "O186–Al255": 2.03}, "broken_bonds_angstrom": {"In1–As9": 5.44, "In5–O102": 3.13, "As9–In18": 4.23, "As9–In19": 4.82, "O124–Al220": 2.47, "O198–Al232": 2.9}}], "r²SCAN": [{"eV_higher": 0.11, "net_spin_moment_mu_B": 0, "new_bonds_angstrom": {"In1–O110": 2.29, "In5–O124": 2.31, "In6–O109": 2.36, "As9–As12": 2.67, "As9–O102": 1.74, "As9–O108": 1.87, "In18–In19": 3.06, "Al156–O198": 2.0, "O186–Al255": 2.04}, "broken_bonds_angstrom": {"In1–As9": 5.39, "In5–O102": 3.05, "As9–In18": 4.19, "As9–In19": 4.8, "O124–Al220": 2.38, "O198–Al232": 2.89}}, {"eV_higher": 0.29, "net_spin_moment_mu_B": 0, "new_bonds_angstrom": {"In1–O110": 2.29, "In3–O201": 2.37, "In5–O124": 2.16, "In6–O109": 2.29, "As9–As12": 2.6, "As9–O102": 1.78, "As9–O107": 1.77, "In18–In19": 3.03, "O102–Al255": 2.01, "O108–Al144": 1.89, "Al183–O186": 2.09}, "broken_bonds_angstrom": {"In1–As9": 5.47, "In3–O107": 3.4, "In5–O102": 4.13, "As9–In18": 4.17, "As9–In19": 4.38, "O124–Al220": 3.1, "Al144–O236": 2.63}}, {"eV_higher": 0.46, "net_spin_moment_mu_B": 0, "new_bonds_angstrom": {"In1–O110": 2.34, "In3–O201": 2.34, "In6–O109": 2.5, "In7–O186": 2.14, "As9–As12": 2.56, "As9–O107": 1.84, "Al116–O129": 2.01}, "broken_bonds_angstrom": {"In1–As9": 5.16, "In3–O107": 2.6, "In7–As15": 3.79, "As9–In18": 4.47, "O129–Al232": 2.86}}, {"eV_higher": 0.53, "net_spin_moment_mu_B": 0, "new_bonds_angstrom": {"In1–O110": 2.34, "As9–O102": 1.73, "As9–O108": 1.84, "As9–O158": 2.0, "In18–In19": 3.05, "O186–Al255": 2.04}, "broken_bonds_angstrom": {"In1–As9": 4.46, "In5–O102": 2.98, "As9–In18": 4.41, "As9–In19": 5.24}}, {"eV_higher": 0.6, "net_spin_moment_mu_B": 0, "new_bonds_angstrom": {"In1–O110": 2.26, "In5–O124": 2.19, "In6–O109": 2.31, "As9–As12": 2.63, "As9–O102": 1.74, "As9–O108": 1.97, "In18–In19": 3.08, "Al183–O186": 1.82}, "broken_bonds_angstrom": {"In1–As9": 5.4, "In5–O102": 2.96, "As9–In18": 4.11, "As9–In19": 4.73, "O124–Al183": 2.9}}, {"eV_higher": 0.69, "net_spin_moment_mu_B": 0, "new_bonds_angstrom": {"In1–O110": 2.34, "In6–O109": 2.36, "As9–As12": 2.7, "As9–O107": 1.77, "As9–O108": 1.9, "In18–In19": 3.08, "O186–Al255": 2.02}, "broken_bonds_angstrom": {"In1–As9": 5.23, "In3–O107": 3.0, "As9–In18": 4.18, "As9–In19": 4.18}}, {"eV_higher": 0.77, "net_spin_moment_mu_B": 0, "new_bonds_angstrom": {"In1–O110": 2.37, "As9–As12": 2.74, "As9–O102": 1.82, "As9–O108": 1.71, "In18–In19": 3.05, "O186–Al255": 1.97, "O201–Al241": 2.02}, "broken_bonds_angstrom": {"In1–As9": 5.4, "As9–In18": 4.12, "As9–In19": 4.94, "O108–Al241": 3.17, "Al160–O221": 2.66}}, {"eV_higher": 1.36, "net_spin_moment_mu_B": 0, "new_bonds_angstrom": {"In5–O124": 2.29, "In6–O109": 2.37, "In7–In23": 3.15, "As9–As12": 2.78, "As12–O102": 1.76, "As12–O108": 1.87, "O172–Al195": 2.27, "O186–Al255": 2.06}, "broken_bonds_angstrom": {"In5–O102": 3.03, "In7–As12": 4.04, "As12–In20": 5.12, "As12–In23": 4.19, "O124–Al220": 2.4, "O140–Al176": 2.46}}, {"eV_higher": 1.94, "net_spin_moment_mu_B": 2, "new_bonds_angstrom": {"In1–O110": 2.45, "In6–O109": 2.41, "In7–O186": 2.3, "As12–O102": 1.82}, "broken_bonds_angstrom": {"In1–As9": 3.21, "As12–In20": 4.99, "As12–In23": 3.09}}]}}, {"charge": "0", "formation_energy_eV": {"HSE06": 3.29, "HISS": 3.77, "r²SCAN": 3.37}, "in_HSE06": {"net_spin_moment_mu_B": 1, "atoms": [{"atom": "O102", "bonds_angstrom": {"Al183": 1.762, "As9": 1.813}, "bond_angles_degrees": [124.8], "iao_charge": -0.81, "iao_charge_in_the_clean_stack": -0.85}, {"atom": "O108", "bonds_angstrom": {"Al255": 1.681, "Al241": 1.71}, "bond_angles_degrees": [121.2], "iao_charge": -0.94, "iao_charge_in_the_clean_stack": -0.86}, {"atom": "As9", "bonds_angstrom": {"O102": 1.813, "As12": 2.47}, "bond_angles_degrees": [101.9], "iao_charge": 0.6, "iao_charge_in_the_clean_stack": -0.28}, {"atom": "As12", "bonds_angstrom": {"As9": 2.47, "In7": 2.607, "In23": 2.667, "In20": 2.74}, "bond_angles_degrees": [101.0, 104.3, 106.8, 109.0, 110.2, 123.5], "iao_charge": -0.2, "iao_charge_in_the_clean_stack": -0.26}, {"atom": "In1", "bonds_angstrom": {"O105": 2.105, "O101": 2.163, "O138": 2.261, "O110": 2.279, "As14": 2.607}, "iao_charge": 1.07, "iao_charge_in_the_clean_stack": 0.91}, {"atom": "In5", "bonds_angstrom": {"O109": 2.089, "O124": 2.204, "As10": 2.686, "As13": 2.721}, "bond_angles_degrees": [85.3, 93.4, 101.8, 114.4, 117.9, 139.7], "iao_charge": 0.81, "iao_charge_in_the_clean_stack": 0.8}, {"atom": "In18", "bonds_angstrom": {"As26": 2.688, "As25": 2.735, "As10": 2.806, "In19": 3.089}, "bond_angles_degrees": [94.1, 97.4, 99.6, 102.5, 104.2, 149.9], "iao_charge": 0.14, "iao_charge_in_the_clean_stack": 0.25}, {"atom": "In19", "bonds_angstrom": {"As30": 2.668, "As27": 2.672, "As16": 2.705, "In18": 3.089}, "bond_angles_degrees": [96.7, 97.8, 99.5, 102.4, 108.6, 148.5], "iao_charge": 0.18, "iao_charge_in_the_clean_stack": 0.28}], "distances_across_the_defect_angstrom": {"O102–As9": 1.81, "As9–As12": 2.47, "O108–As9": 3.06, "O102–As12": 3.35, "O102–O108": 3.82, "O108–As12": 5.1}, "new_bonds_angstrom": {"In1–O110": 2.28, "In5–O124": 2.2, "In6–O109": 2.38, "As9–As12": 2.47, "As9–O102": 1.81, "In18–In19": 3.09, "Al183–O186": 1.81}, "broken_bonds_angstrom": {"In1–As9": 5.8, "In5–O102": 2.57, "As9–In18": 3.98, "As9–In19": 4.77, "O124–Al183": 2.98}, "largest_move_of_a_host_atom_angstrom": {"within 5 Å": 3.09, "beyond": 0.71}, "hirshfeld_spins": {"As9": 0.66}, "hyperfine_couplings_MHz": [{"atom": "As9", "isotope": "As-75", "isotropic": -27.2, "principal_values": [-290.5, -263.5, 472.5]}, {"atom": "In23", "isotope": "In-115", "isotropic": 174.3, "principal_values": [164.4, 166.5, 192.0]}, {"atom": "As12", "isotope": "As-75", "isotropic": -29.1, "principal_values": [-44.5, -29.7, -13.2]}, {"atom": "As31", "isotope": "As-75", "isotropic": 23.4, "principal_values": [17.4, 17.8, 35.1]}], "localised_orbitals": [{"eV": -0.23, "spin": "up", "filling": 1.0, "share_on_the_near_atoms": 0.37, "largest_shares": {"As9": 0.2, "As12": 0.06, "In19": 0.05, "In18": 0.04}}, {"eV": 1.41, "spin": "down", "filling": 0.0, "share_on_the_near_atoms": 0.49, "largest_shares": {"As9": 0.31}}], "included_correction_for_periodic_images_eV": -0.01, "near_atoms_angstrom": {"As9": [0.55, 0.18, 0.17], "O102": [2.09, -0.43, -0.57], "O108": [-1.23, 0.24, -2.33], "As12": [1.37, 1.91, 1.73], "O107": [-2.16, 2.39, -0.56], "Al241": [-2.46, 1.34, -1.87], "Al183": [2.61, -0.11, -2.22], "Al255": [0.01, 0.71, -3.36], "O158": [-0.45, -2.87, -2.24], "O246": [1.36, -0.51, -3.37], "In18": [-0.74, -1.96, 3.27], "In5": [2.86, -2.77, 0.16], "O203": [0.45, 2.48, -3.2], "O186": [2.86, 1.66, -2.49], "As10": [0.91, -3.67, 1.78], "O105": [-3.15, -2.22, -1.97], "O124": [2.47, -3.07, -1.98], "In23": [2.78, 0.42, 3.44], "In19": [-2.99, 0.16, 3.38], "In7": [3.15, 3.41, 0.56], "As13": [4.2, -1.07, 1.81], "In20": [-0.27, 3.5, 3.23], "As26": [1.15, -1.0, 4.91], "In1": [-3.8, -3.59, -0.52], "As16": [-4.68, 1.79, 2.05], "O101": [-2.21, -4.96, -1.05], "As27": [-1.77, 2.02, 4.85], "O138": [-5.49, -2.18, -1.01], "O109": [4.53, -3.99, -0.14], "As14": [-4.67, -4.08, 1.89], "As25": [-1.74, -3.97, 4.84], "As30": [-4.83, -1.05, 4.88], "O110": [-5.53, -4.81, -1.38]}}, "change of HSE06's formation energy in a cell of twice the area, eV": -0.02, "higher_forms_without_the_electronic_search": {"r²SCAN": [{"eV_higher": 0.03, "net_spin_moment_mu_B": 1, "new_bonds_angstrom": {"In1–O110": 2.33, "As9–As12": 2.5, "As9–O102": 1.83, "In18–In19": 3.06}, "broken_bonds_angstrom": {"In1–As9": 5.75, "As9–In18": 4.01, "As9–In19": 4.83}}, {"eV_higher": 0.19, "net_spin_moment_mu_B": 1, "new_bonds_angstrom": {"In1–O110": 2.31, "In6–O109": 2.46, "In7–O186": 2.23, "As9–As12": 2.53, "As9–O107": 1.83, "In18–In19": 3.15}, "broken_bonds_angstrom": {"In1–As9": 5.36, "In3–O107": 2.53, "In7–As15": 3.29, "As9–In18": 3.94, "As9–In19": 3.1}}, {"eV_higher": 0.63, "net_spin_moment_mu_B": 1, "new_bonds_angstrom": {"In1–O110": 2.28, "In5–O124": 2.24, "In6–O109": 2.33, "As9–As12": 2.51, "In81–O215": 2.48, "Al116–O129": 1.98, "Al183–O186": 1.83}, "broken_bonds_angstrom": {"In1–As9": 5.39, "O98–Al214": 2.49, "O124–Al183": 2.99, "O129–Al232": 2.84, "Al179–O189": 2.63}}, {"eV_higher": 0.79, "net_spin_moment_mu_B": 1, "new_bonds_angstrom": {"In6–O109": 2.44, "In7–O186": 2.35, "As12–O102": 1.88}, "broken_bonds_angstrom": {"As12–In20": 4.9}}]}}, {"charge": "−1", "formation_energy_eV": {"HSE06": 3.69, "HISS": 4.31, "r²SCAN": 3.63}, "in_HSE06": {"net_spin_moment_mu_B": 0, "atoms": [{"atom": "O102", "bonds_angstrom": {"Al183": 1.681, "In5": 2.021}, "bond_angles_degrees": [121.7], "iao_charge": -0.92, "iao_charge_in_the_clean_stack": -0.85}, {"atom": "O108", "bonds_angstrom": {"Al255": 1.681, "Al241": 1.702}, "bond_angles_degrees": [126.9], "iao_charge": -0.94, "iao_charge_in_the_clean_stack": -0.86}, {"atom": "As9", "bonds_angstrom": {"As12": 2.569, "In18": 2.724, "In19": 2.758}, "bond_angles_degrees": [89.9, 101.1, 104.1], "iao_charge": -0.08, "iao_charge_in_the_clean_stack": -0.28}, {"atom": "As12", "bonds_angstrom": {"As9": 2.569, "In20": 2.658, "In23": 2.676, "In7": 2.767}, "bond_angles_degrees": [95.7, 103.9, 104.1, 106.9, 112.0, 133.6], "iao_charge": -0.12, "iao_charge_in_the_clean_stack": -0.26}, {"atom": "In1", "bonds_angstrom": {"O105": 2.13, "O101": 2.167, "O138": 2.241, "O110": 2.309, "As14": 2.642}, "iao_charge": 1.07, "iao_charge_in_the_clean_stack": 0.91}, {"atom": "O98", "bonds_angstrom": {"Al134": 1.751, "Al136": 1.837, "In86": 2.058}, "bond_angles_degrees": [97.2, 126.1, 135.0], "iao_charge": -0.88, "iao_charge_in_the_clean_stack": -0.87}, {"atom": "Al214", "bonds_angstrom": {"O97": 1.749, "O252": 1.762, "O244": 1.775, "O256": 1.778}, "bond_angles_degrees": [96.7, 103.2, 110.9, 112.1, 113.1, 118.6], "iao_charge": 1.32, "iao_charge_in_the_clean_stack": 1.32}, {"atom": "O124", "bonds_angstrom": {"Al233": 1.739, "Al220": 1.838, "In5": 2.256}, "bond_angles_degrees": [96.2, 113.5, 142.5], "iao_charge": -0.9, "iao_charge_in_the_clean_stack": -0.9}], "distances_across_the_defect_angstrom": {"As9–As12": 2.57, "O108–As9": 3.87, "O102–As12": 4.01, "O102–As9": 4.1, "O102–O108": 4.3, "O108–As12": 5.17}, "new_bonds_angstrom": {"In1–O110": 2.31, "In5–O124": 2.26, "In6–O109": 2.29, "As9–As12": 2.57, "O104–Al226": 2.09, "Al116–O129": 1.96, "Al183–O186": 1.84, "O201–Al226": 2.15}, "broken_bonds_angstrom": {"In1–As9": 5.29, "O98–Al214": 2.48, "O124–Al183": 2.95, "O129–Al232": 2.88, "Al179–O189": 2.71}, "largest_move_of_a_host_atom_angstrom": {"within 5 Å": 1.72, "beyond": 0.82}, "included_correction_for_periodic_images_eV": 0.04, "near_atoms_angstrom": {"As9": [-0.85, 0.12, 1.56], "O108": [-1.29, 0.33, -2.28], "O102": [2.54, -0.7, -0.61], "As12": [1.0, 1.81, 2.11], "Al255": [-0.01, 0.61, -3.33], "Al183": [2.66, -0.27, -2.23], "Al241": [-2.56, 1.4, -1.91], "O246": [1.35, -0.6, -3.39], "O107": [-2.49, 2.67, -0.77], "O158": [-0.43, -2.89, -2.34], "In18": [-0.17, -1.96, 3.19], "In5": [2.85, -2.6, 0.0], "O203": [0.43, 2.39, -3.25], "O186": [2.82, 1.54, -2.52], "As10": [1.12, -3.76, 1.7], "In7": [2.86, 3.17, 0.58], "O105": [-3.14, -2.24, -2.03], "In19": [-2.9, 0.78, 3.27], "O124": [2.46, -3.21, -2.13], "In23": [2.8, 0.54, 3.64], "Al233": [0.89, -3.91, -2.38], "In20": [-0.26, 3.73, 3.45], "In1": [-3.87, -3.64, -0.6], "O101": [-2.19, -4.93, -1.07], "O138": [-5.51, -2.25, -1.23], "Al220": [3.26, -3.99, -3.59], "As14": [-4.79, -4.04, 1.84], "O110": [-5.62, -4.95, -1.34], "O244": [3.61, -2.43, -10.19], "Al134": [5.09, -1.43, -10.31], "Al136": [-5.3, -3.42, -10.3], "Al214": [4.05, -3.87, -11.13], "O252": [2.82, -5.13, -11.01], "O256": [5.51, -4.67, -10.53], "O98": [5.99, -2.37, -11.49], "O97": [4.06, -3.76, -12.87], "In86": [5.61, -2.46, -13.51]}}, "higher_forms_without_the_electronic_search": {"HSE06": [{"eV_higher": 0.22, "net_spin_moment_mu_B": 0, "new_bonds_angstrom": {"In1–O110": 2.35, "As9–As12": 2.5, "As9–O102": 1.88, "In18–In19": 3.05}, "broken_bonds_angstrom": {"In1–As9": 5.8, "As9–In19": 4.68, "In18–As25": 3.5}}], "r²SCAN": [{"eV_higher": 0.17, "net_spin_moment_mu_B": 0, "new_bonds_angstrom": {"In1–O110": 2.33, "As9–As12": 2.5, "As9–O102": 1.88, "In18–In19": 3.04}, "broken_bonds_angstrom": {"In1–As9": 5.78, "As9–In19": 4.68, "In18–As25": 3.5}}, {"eV_higher": 0.21, "net_spin_moment_mu_B": 0, "new_bonds_angstrom": {"In1–O110": 2.29, "In5–O124": 2.25, "In6–O109": 2.38, "As9–As12": 2.48, "As9–O102": 1.89, "In18–In19": 3.06, "Al183–O186": 1.83}, "broken_bonds_angstrom": {"In1–As9": 5.81, "As9–In19": 4.66, "In18–As25": 3.52, "O124–Al183": 2.92}}, {"eV_higher": 0.26, "net_spin_moment_mu_B": 0, "new_bonds_angstrom": {"In1–O110": 2.32, "In6–O109": 2.49, "In7–O186": 2.27, "As9–As12": 2.53, "As9–O107": 1.9, "In18–In19": 3.11}, "broken_bonds_angstrom": {"In1–As9": 5.36, "In7–As15": 3.25, "As9–In18": 3.79}}, {"eV_higher": 0.61, "net_spin_moment_mu_B": 0, "new_bonds_angstrom": {"In7–O186": 2.42, "As12–O102": 1.89}, "broken_bonds_angstrom": {"As12–In20": 4.88}}, {"eV_higher": 1.34, "net_spin_moment_mu_B": 0, "new_bonds_angstrom": {"As12–O102": 1.82, "As12–O108": 1.88, "In20–In23": 3.05, "O186–Al255": 2.03}, "broken_bonds_angstrom": {"In5–O102": 2.52, "In7–As12": 3.6, "As12–In20": 4.63, "As12–In23": 4.16}}]}}, {"charge": "−2", "formation_energy_eV": {"HSE06": 4.31, "HISS": 4.92, "r²SCAN": 3.95}, "in_HSE06": {"net_spin_moment_mu_B": 1, "atoms": [{"atom": "O102", "bonds_angstrom": {"Al183": 1.692, "In5": 2.007}, "bond_angles_degrees": [115.7], "iao_charge": -0.92, "iao_charge_in_the_clean_stack": -0.85}, {"atom": "O108", "bonds_angstrom": {"Al241": 1.697, "Al255": 1.7}, "bond_angles_degrees": [129.6], "iao_charge": -0.94, "iao_charge_in_the_clean_stack": -0.86}, {"atom": "As9", "bonds_angstrom": {"In18": 2.649, "In19": 2.684, "In1": 3.0}, "bond_angles_degrees": [99.5, 118.0, 128.4], "iao_charge": -0.17, "iao_charge_in_the_clean_stack": -0.28}, {"atom": "As12", "bonds_angstrom": {"In7": 2.605, "In23": 2.627, "In20": 2.629}, "bond_angles_degrees": [95.9, 96.6, 101.2], "iao_charge": -0.25, "iao_charge_in_the_clean_stack": -0.26}, {"atom": "O129", "bonds_angstrom": {"Al179": 1.771, "Al175": 1.894, "Al116": 1.95}, "bond_angles_degrees": [92.9, 101.2, 121.4], "iao_charge": -0.9, "iao_charge_in_the_clean_stack": -0.89}, {"atom": "Al232", "bonds_angstrom": {"O125": 1.786, "O150": 1.813, "O141": 1.954, "O218": 1.966, "O198": 2.008}, "iao_charge": 1.32, "iao_charge_in_the_clean_stack": 1.3}, {"atom": "Al179", "bonds_angstrom": {"O147": 1.746, "O129": 1.771, "O180": 1.79, "O170": 1.82}, "bond_angles_degrees": [89.4, 103.5, 107.2, 112.4, 115.8, 128.6], "iao_charge": 1.35, "iao_charge_in_the_clean_stack": 1.33}, {"atom": "O189", "bonds_angstrom": {"Al240": 1.694, "Al116": 1.75}, "bond_angles_degrees": [112.2], "iao_charge": -0.93, "iao_charge_in_the_clean_stack": -0.89}], "distances_across_the_defect_angstrom": {"O102–As12": 3.71, "O102–O108": 4.25, "O108–As9": 4.39, "As9–As12": 4.45, "O108–As12": 4.51, "O102–As9": 5.18}, "new_bonds_angstrom": {"In6–O109": 2.37, "O104–Al226": 2.14, "O107–Al161": 2.12, "Al116–O129": 1.95, "O201–Al226": 2.06}, "broken_bonds_angstrom": {"O129–Al232": 2.93, "Al179–O189": 2.67}, "largest_move_of_a_host_atom_angstrom": {"within 5 Å": 1.12, "beyond": 0.69}, "hirshfeld_spins": {"As9": 0.75}, "hyperfine_couplings_MHz": [{"atom": "As9", "isotope": "As-75", "isotropic": 8.7, "principal_values": [-227.3, -226.4, 479.9]}, {"atom": "In18", "isotope": "In-115", "isotropic": -171.7, "principal_values": [-178.6, -169.3, -167.4]}, {"atom": "In19", "isotope": "In-115", "isotropic": -152.8, "principal_values": [-158.0, -151.6, -148.8]}, {"atom": "As14", "isotope": "As-75", "isotropic": 52.0, "principal_values": [35.7, 38.8, 81.4]}], "localised_orbitals": [{"eV": 1.24, "spin": "down", "filling": 0.0, "share_on_the_near_atoms": 0.56, "largest_shares": {"As9": 0.48}}], "included_correction_for_periodic_images_eV": 0.22, "near_atoms_angstrom": {"O108": [-1.16, 0.58, -2.14], "As12": [1.04, 1.76, 1.61], "O102": [2.5, -0.89, -0.54], "As9": [-2.16, -1.33, 1.68], "Al255": [0.13, 0.73, -3.23], "Al241": [-2.55, 1.54, -1.96], "Al183": [2.61, -1.12, -2.22], "O158": [-0.39, -2.77, -2.4], "O246": [1.37, -0.62, -3.4], "In5": [3.09, -2.43, 0.59], "O186": [2.76, 1.73, -2.4], "O105": [-3.0, -1.97, -1.98], "In18": [-0.38, -2.39, 3.33], "O203": [0.46, 2.54, -3.28], "O107": [-2.66, 3.12, -1.18], "In23": [2.59, 0.69, 3.44], "In7": [2.9, 3.23, 0.52], "As10": [1.2, -3.87, 1.84], "O124": [2.49, -2.94, -2.36], "In19": [-3.28, 0.48, 3.33], "In1": [-3.52, -3.14, -0.28], "In20": [-0.13, 3.51, 3.19], "O141": [-3.16, 0.53, -5.54], "O218": [-5.24, -1.02, -3.81], "Al175": [-3.17, -3.57, -5.42], "O125": [-5.13, 1.76, -4.85], "Al232": [-5.05, 0.07, -5.44], "O198": [5.34, -0.77, -5.55], "O129": [-4.07, -2.42, -6.63], "Al116": [-2.58, -2.43, -7.89], "O150": [-5.22, 0.3, -7.23], "O147": [5.62, -3.53, -6.5], "Al240": [-4.21, -0.19, -8.61], "Al179": [-5.39, -3.0, -7.65], "O189": [-3.59, -1.68, -9.11], "O170": [-4.7, -4.3, -8.73], "O180": [6.1, -2.22, -9.09]}}, "change of HSE06's formation energy in a cell of twice the area, eV": -0.1, "higher_forms_without_the_electronic_search": {"HSE06": [{"eV_higher": 0.03, "net_spin_moment_mu_B": 1, "new_bonds_angstrom": {"In6–O109": 2.38, "O104–Al226": 2.12, "Al116–O129": 1.95, "O201–Al226": 2.1}, "broken_bonds_angstrom": {"O129–Al232": 2.91, "Al179–O189": 2.68}}], "r²SCAN": [{"eV_higher": 0.05, "net_spin_moment_mu_B": 1, "new_bonds_angstrom": {"In6–O109": 2.37, "In81–O215": 2.48, "O104–Al226": 2.13, "Al116–O129": 1.96, "O201–Al226": 2.1}, "broken_bonds_angstrom": {"O98–Al214": 2.45, "O129–Al232": 2.88, "Al179–O189": 2.7}}, {"eV_higher": 0.13, "net_spin_moment_mu_B": 1, "new_bonds_angstrom": {"In5–O124": 2.26, "In6–O109": 2.31, "O107–Al161": 2.12, "Al116–O129": 1.96, "Al183–O186": 1.84, "O201–Al226": 2.01}, "broken_bonds_angstrom": {"O98–Al214": 2.45, "O124–Al183": 2.94, "O129–Al232": 2.9, "Al179–O189": 2.72}}]}}, {"charge": "−3", "formation_energy_eV": {"HSE06": 4.93, "HISS": 5.84, "r²SCAN": 4.32}, "in_HSE06": {"net_spin_moment_mu_B": 0, "atoms": [{"atom": "O102", "bonds_angstrom": {"Al183": 1.69, "In5": 2.011}, "bond_angles_degrees": [115.8], "iao_charge": -0.92, "iao_charge_in_the_clean_stack": -0.85}, {"atom": "O108", "bonds_angstrom": {"Al255": 1.696, "Al241": 1.696}, "bond_angles_degrees": [130.9], "iao_charge": -0.94, "iao_charge_in_the_clean_stack": -0.86}, {"atom": "As9", "bonds_angstrom": {"In18": 2.627, "In19": 2.652, "In1": 2.82}, "bond_angles_degrees": [92.7, 107.3, 113.3], "iao_charge": -0.29, "iao_charge_in_the_clean_stack": -0.28}, {"atom": "As12", "bonds_angstrom": {"In7": 2.612, "In23": 2.633, "In20": 2.635}, "bond_angles_degrees": [95.6, 96.5, 101.0], "iao_charge": -0.23, "iao_charge_in_the_clean_stack": -0.26}, {"atom": "O129", "bonds_angstrom": {"Al179": 1.769, "Al175": 1.9, "Al116": 1.943}, "bond_angles_degrees": [92.9, 101.5, 121.6], "iao_charge": -0.9, "iao_charge_in_the_clean_stack": -0.89}, {"atom": "Al232", "bonds_angstrom": {"O125": 1.785, "O150": 1.816, "O141": 1.952, "O218": 1.952, "O198": 2.018}, "iao_charge": 1.32, "iao_charge_in_the_clean_stack": 1.3}, {"atom": "Al179", "bonds_angstrom": {"O147": 1.743, "O129": 1.769, "O180": 1.793, "O170": 1.82}, "bond_angles_degrees": [89.2, 103.6, 107.3, 112.4, 115.7, 128.5], "iao_charge": 1.35, "iao_charge_in_the_clean_stack": 1.33}, {"atom": "O189", "bonds_angstrom": {"Al240": 1.693, "Al116": 1.75}, "bond_angles_degrees": [111.9], "iao_charge": -0.94, "iao_charge_in_the_clean_stack": -0.89}], "distances_across_the_defect_angstrom": {"O102–As12": 3.69, "O108–As9": 3.91, "As9–As12": 3.94, "O102–O108": 4.25, "O108–As12": 4.46, "O102–As9": 4.71}, "new_bonds_angstrom": {"In6–O109": 2.37, "O104–Al226": 2.14, "O107–Al161": 2.1, "Al116–O129": 1.94, "O201–Al226": 2.04}, "broken_bonds_angstrom": {"O129–Al232": 2.94, "Al179–O189": 2.67}, "largest_move_of_a_host_atom_angstrom": {"within 5 Å": 1.12, "beyond": 0.69}, "localised_orbitals": [{"eV": 0.2, "spin": "both", "filling": 1.0, "share_on_the_near_atoms": 0.45, "largest_shares": {"As9": 0.36, "As14": 0.09}}], "included_correction_for_periodic_images_eV": 0.48, "near_atoms_angstrom": {"As9": [-1.8, -1.0, 1.36], "O108": [-1.15, 0.61, -2.14], "As12": [1.01, 1.74, 1.59], "O102": [2.5, -0.88, -0.54], "Al255": [0.15, 0.75, -3.22], "Al241": [-2.55, 1.55, -1.94], "Al183": [2.61, -1.12, -2.21], "O158": [-0.36, -2.74, -2.43], "O246": [1.38, -0.61, -3.4], "In5": [3.08, -2.43, 0.61], "In18": [-0.48, -2.33, 3.2], "O105": [-2.96, -1.91, -2.0], "O186": [2.76, 1.74, -2.41], "O203": [0.47, 2.56, -3.28], "O107": [-2.66, 3.14, -1.17], "In23": [2.56, 0.66, 3.44], "In7": [2.88, 3.23, 0.54], "In1": [-3.32, -2.88, -0.1], "As10": [1.2, -3.88, 1.85], "O124": [2.49, -2.93, -2.36], "In19": [-3.23, 0.32, 3.17], "In20": [-0.18, 3.47, 3.18], "O141": [-3.14, 0.54, -5.53], "O218": [-5.23, -1.0, -3.81], "Al175": [-3.17, -3.57, -5.41], "O125": [-5.11, 1.77, -4.84], "Al232": [-5.04, 0.08, -5.42], "O198": [5.35, -0.77, -5.54], "O129": [-4.06, -2.42, -6.63], "Al116": [-2.58, -2.42, -7.88], "O150": [-5.2, 0.29, -7.22], "O147": [5.63, -3.53, -6.5], "Al240": [-4.2, -0.19, -8.59], "Al179": [-5.38, -3.0, -7.65], "O189": [-3.58, -1.68, -9.1], "O170": [-4.7, -4.3, -8.73], "O180": [6.11, -2.22, -9.09]}}, "change of HSE06's formation energy in a cell of twice the area, eV": -0.08, "higher_forms_without_the_electronic_search": {"r²SCAN": [{"eV_higher": 0.15, "net_spin_moment_mu_B": 0, "new_bonds_angstrom": {"In5–O124": 2.27, "In6–O109": 2.32, "O104–Al226": 2.26, "O107–Al161": 2.09, "Al116–O129": 1.95, "Al183–O186": 1.84, "O201–Al226": 2.0}, "broken_bonds_angstrom": {"O124–Al183": 2.94, "O129–Al232": 2.92, "Al179–O189": 2.72}}]}}], "to_add_to_HSE06's_formation_energies_eV": {"with In from InAs that is in equilibrium with the element As": -0.72}, "agreement_of_the_functionals": {"formation_energies_of_one_sign": "5 of 5"}, "run_times": ["r²SCAN relaxation in our DFT code (256 atoms): 126 s on 16 vCPUs (AMD EPYC).", "search of the defect's forms with the learned potential PET-MAD, 2 runs (255 atoms): 330 to 398 s each on 16 vCPUs (AMD EPYC).", "r²SCAN single point with a search for lower states in our DFT code (256 atoms): 169 s on 32 vCPUs (Intel Xeon).", "r²SCAN rough single points on the proposed forms in our DFT code, 8 runs (255 atoms): 211 to 335 s each on 16 vCPUs (AMD EPYC 9755, Intel Xeon 6975P-C, Intel Xeon Platinum 8488C).", "r²SCAN relaxation in our DFT code, 50 runs (255 to 256 atoms): 13 to 38 s each on one H100.", "relaxations with a learned potential, and not DFT, 10 runs (255 atoms): 11 to 16 s each on one shared H100.", "r²SCAN single point with a search for lower states in our DFT code, 8 runs (255 atoms): 14 to 17 s each on one H100.", "HSE06 relaxation in our DFT code, 15 runs (255 to 511 atoms): 22 to 168 s each on one H100.", "HSE06 single point with a search for lower states in our DFT code (256 atoms): 52 s on one H200.", "HSE06 single point with a search for lower states in our DFT code, 8 runs (255 atoms): 50 to 67 s each on one H100.", "HISS single point with a search for lower states in our DFT code, 5 runs (255 atoms): 63 to 76 s each on one H100.", "HISS single point with a search for lower states in our DFT code (256 atoms): 79 s on one H200.", "TASK single point with a search for lower states in our DFT code, 5 runs (255 atoms): 15 to 20 s each on one H100.", "TASK single point with a search for lower states in our DFT code (256 atoms): 122 s on 32 vCPUs (AMD EPYC).", "HSE06 relaxation in our DFT code (512 atoms): 60 s on one H200."]}